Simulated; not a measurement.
{"formula": "SrZn3(CO3)4", "space_group": "R32", "property": "large polarons", "method": {"name": "r²SCAN, by Fröhlich's model and Feynman's solution of it, from the band masses, the Born charges and the vibrations at Γ", "program": "dft", "known_error": "In our tests on six simple semiconductors and halides, the electrons' coupling lay within 20% of the value that follows from measurements in five (listed by Devreese, arXiv:cond-mat/0004497) and was half of it in CuCl (whose measured phonon we took from memory), and holes, edges of d or f bands and compounds of Pb, Bi or Po weren't tested."}, "notes": ["Masses are in electron masses, at the polar phonons' energy from each band edge, and α is the Fröhlich coupling. The model leaves out short-range forces, which can trap a carrier whatever its α.", "Here k is in the reciprocal vectors of the cell that is given.", "The remaining notes are on the crystal's structure and ground state.", "The gap in r²SCAN is typically 20 to 30% too narrow, by our tests."], "caution": "Some of these results are doubtful; see the notes after them.", "values": {"electron_frohlich_coupling": null, "electron_polaron_binding_meV": null, "electron_polaron_mass_m_e": null, "hole_frohlich_coupling": null, "hole_polaron_binding_meV": null, "hole_polaron_mass_m_e": null, "mean_longitudinal_polar_phonon_meV": null}, "structure": {"cell": {"a": 9.602, "c": 7.932}, "sites": [["Sr", "3a", 0, 0, 0], ["Zn", "9d", 0.5419, 0, 0], ["C", "3b", 0, 0, 0.5], ["C", "9e", 0.4543, 0, 0.5], ["O", "9e", 0.5895, 0, 0.5], ["O", "9e", 0.8657, 0, 0.5], ["O", "18f", 0.0096, 0.2099, 0.1882]], "relaxed_in": "r²SCAN", "starting_structure": "a calculated one from the Alexandria database"}, "ground_state": {"method": "r²SCAN", "program": "dft", "energy_above_hull_meV_per_atom": 29, "magnetic_order": "none"}, "notes_on_the_results": {"notes": ["A vibration at Γ is imaginary, at 46i cm⁻¹, so the crystal would distort. That vibration's kinetic energy is 53% O, 30% Sr and 15% Zn.", "ε∞ is 3.01. What follows is for the undistorted crystal, and leaves out any vibration that stays imaginary with the long wave's own field. By the others, 1/ε∞ − 1/ε₀, as a mean over directions, is 0.239. The longitudinal polar modes that screen most lie between 22 and 196 meV. One mean stands for them only roughly. Of all this, only ε∞ counts as a value.", "Electrons, at a point near k = (0, 0, 0.72): the conductivity mass is 1.0, and α uses ⟨√m⟩² = 1.1. Summed over the polar modes, α is 4.52, and with a mean phonon of 48 meV the length √(ħ/2mω) is 8.7 Å. The polaron is bound by 230 meV, and its mass is 3.3. None of these numbers for the electrons counts as a value, since the crystal would distort.", "Holes, at the zone-boundary point k = (0, 1, 0.5): the conductivity mass is 2.9, and α uses ⟨√m⟩² = 3.1. Summed over the polar modes, α is 7.77, and with a mean phonon of 47 meV the length √(ħ/2mω) is 5.1 Å. The polaron is bound by 442 meV, and its mass is 100. The polaron's binding and mass are unsure, since so strongly coupled a carrier may well trap itself and hop, which a large polaron's model doesn't describe. None of these numbers for the holes counts as a value, since the crystal would distort."]}, "run_times": {"this_property": ["r²SCAN DFPT Γ-point phonons, permittivity and Born charges with their ground state (20 atoms, 54 k-points, further k-points of its own for the field's response): 73 s on 16 vCPUs (Intel Xeon).", "r²SCAN single point with band energies, 2 runs (20 atoms, 54 k-points): 11 s (bands at 56 k-points) and 13 s (bands at 71 k-points) on 16 vCPUs (Intel Xeon).", "r²SCAN single point with band energies (20 atoms, 54 k-points, bands at 1 k-point): 15 s on 4 vCPUs (Intel Xeon).", "Together these used 27 vCPU-minutes."]}}